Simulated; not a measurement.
{"formula": "RbVF4·2H2O", "space_group": "C2/c", "property": "band gap", "method": {"name": "HSE06, without phonons or spin–orbit coupling", "program": "dft", "known_error": "In our tests on seven magnetic oxides of Ti or V, HSE06's gap was 0.9 to 2.2 eV wider than the measured one."}, "notes": ["Excitations within a partly filled d shell can absorb light far below this gap.", "Coordinates of k are in the reciprocal axes of the conventional cell.", "The remaining notes are on the crystal's structure and ground state.", "r²SCAN+U can choose the wrong magnetic order, or give one to a crystal that really has none."], "caution": "The crystal's structure or ground state is in some doubt; see the notes after the results.", "structure": {"cell": {"a": 11.961, "b": 6.289, "c": 9.123, "beta": 124.83}, "sites": [["Rb", "4e", 0, 0.2208, 0.25], ["V", "4c", 0.25, 0.25, 0], ["O", "8f", 0.1291, 0.3667, 0.7402], ["H", "8f", 0.0483, 0.2819, 0.6523], ["H", "8f", 0.177, 0.4063, 0.6846], ["F", "8f", 0.0905, 0.1613, 0.9846], ["F", "8f", 0.2388, 0.4733, 0.5787]], "relaxed_in": "r²SCAN+U (U = 1 eV on V)", "starting_structure": "a calculated one from the Materials Project"}, "values": {"band_gap_eV": 3.73, "gap_type": "direct", "valence_top_at": "zone-boundary point k = (0.5, 0.5, −0.5)", "conduction_bottom_at": "zone-boundary point k = (0.5, 0.5, −0.5)", "least_direct_gap_eV": 3.73, "sizes_of_the_largest_moments_within_atomic_spheres_μB": {"V": 1.52}}, "ground_state": {"method": "r²SCAN+U", "program": "dft", "energy_above_hull_meV_per_atom": 0, "band_gap_eV": 1.99, "magnetic_order": "ferromagnetic", "kind_of_order_is_decided_in_this_method": false}, "notes_on_the_results": {"notes": ["Both edges belong to the majority spin.", "The remaining notes are on the crystal's structure and ground state.", "The magnetic order is undecided, since the lowest states are too close to rank with confidence."]}, "run_times": {"this_property": ["HSE06 single point with band energies (24 atoms, 30 k-points, bands at 5 k-points, spin-polarised): 68 s on 16 vCPUs (AMD EPYC)."]}}